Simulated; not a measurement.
{"formula": "Ga3Al13", "space_group": "Amm2", "property": "relaxed structure and formation energy", "method": {"name": "r²SCAN", "program": "dft", "known_error": "On alloys and other crystals with few anions or none in our tests, it missed measured formation enthalpies by 0.05 eV per atom and volumes by 1.5% on average. Its competing phases and elements may have used any of our builds. Put on one zero, their energies agreed within 0.13 meV per atom in nine of ten, but about one magnetic run in fifty ended in another state."}, "notes": ["A learned potential took the relaxation's first steps, and DFT finished it. No distortion of lower symmetry was looked for, except any that an order of spins or orbitals brings, so the crystal may be unstable against one.", "The hull is built from a list of measured and predicted phases of these elements, in the same method. Most of those were relaxed by a learned potential and then loosely by DFT, which in a few left the potential's cell as it was.", "The states at the Fermi level are averaged over about 0.1 eV.", "A label such as Ga1 counts that element's sites, in the structure's order.", "The formation energy is relative to α-Ga and fcc Al.", "Our list of phases has no other structure of this formula, so none was compared."], "structure": {"cell": {"a": 7.95, "b": 8.043, "c": 8.053}, "sites": [["Ga", "2a", 0, 0, 0], ["Ga", "4c", 0.2537, 0, 0.2582], ["Al", "2a", 0, 0, 0.5067], ["Al", "2b", 0.5, 0, 0.0047], ["Al", "2b", 0.5, 0, 0.5076], ["Al", "4c", 0.2502, 0, 0.7547], ["Al", "4d", 0, 0.2482, 0.2542], ["Al", "4e", 0.5, 0.2479, 0.7559], ["Al", "8f", 0.2507, 0.2502, 0.506]], "relaxed_in": "r²SCAN", "before_relaxation": {"source": "a calculated one from the Alexandria database", "space_group": "Amm2", "cell": {"a": 8.231, "b": 8.073, "c": 8.074}, "sites": [["Ga", "2a", 0, 0, 0], ["Ga", "4c", 0.2556, 0, 0.2556], ["Al", "2a", 0, 0, 0.5051], ["Al", "2b", 0.5, 0, 0.0016], ["Al", "2b", 0.5, 0, 0.5064], ["Al", "4c", 0.251, 0, 0.7527], ["Al", "4d", 0, 0.2495, 0.253], ["Al", "4e", 0.5, 0.2473, 0.7539], ["Al", "8f", 0.2518, 0.2497, 0.5038]]}}, "values": {"formation_energy_eV_per_atom": 0.04, "energy_above_hull_meV_per_atom": 40, "cohesive_energy_eV_per_atom": 3.41, "band_gap_eV": 0.0, "states_at_fermi_level_per_eV_per_atom": 0.38, "unenhanced_sommerfeld_coefficient_mJ_per_K2_per_mol_of_atoms": 0.9, "density_g_per_cm3": 3.61, "volume_Å3_per_atom": 16.09, "magnetic_order": "none", "dimensions_of_bonding": 3, "is_polar": true, "nearest_neighbours_Å": {"Ga–Al": 2.8, "Al–Al": 2.81}, "neighbours": {"Ga1": "10 Al (2 at 2.80, 6 at 2.83 and 2 at 2.86 Å) and 2 Ga at 2.90 Å [cuboctahedron]", "Ga2": "11 Al at 2.80 to 2.86 Å and 1 Ga at 2.90 Å [cuboctahedron]", "Al1, Al2, Al3 and Al6": "10 Al at 2.81 to 2.87 Å and 2 Ga at 2.80 to 2.84 Å [cuboctahedron]", "Al4": "1 Ga at 2.80 Å and 11 Al at 2.81 to 2.85 Å [cuboctahedron]", "Al5": "8 Al (2 at 2.82, 5 at 2.84 and 1 at 2.85 Å) and 4 Ga (1 at 2.83, 2 at 2.84 and 1 at 2.86 Å) [cuboctahedron]", "Al7": "9 Al at 2.82 to 2.85 Å and 3 Ga (2 at 2.83 and 1 at 2.86 Å) [cuboctahedron]"}, "lowest_mixture_of_other_formulas": [{"formula": "Al", "share_of_atoms": 0.812}, {"formula": "Ga", "share_of_atoms": 0.188}], "energy_above_that_mixture_meV_per_atom": 40}, "notes_on_the_results": {"notes": ["The relaxed crystal is itself among the listed phases, one from Alexandria.", "No moments survive from a start with parallel spins."]}, "run_times": {"relaxation_and_ground_state": ["The learned potential PET-MAD, first guess at the structure, which DFT may not use (16 atoms): 16 s on 4 vCPUs (AMD EPYC).", "r²SCAN single point, 2 runs (16 atoms): 13 s (144 k-points, light settings) and 20 s (32 k-points, spin-polarised) on 4 vCPUs (AMD EPYC).", "r²SCAN single point, 2 runs (16 atoms): 9 s (144 k-points, spin-polarised, light settings) and 13 s (392 k-points) on 16 vCPUs (AMD EPYC).", "r²SCAN relaxation, 2 runs (16 atoms): 19 s (150 k-points, 12 steps) and 36 s (392 k-points, 15 steps) on 16 vCPUs (AMD EPYC).", "r²SCAN single point with band energies (16 atoms, 192 k-points, bands at 144 k-points): 13 s on 16 vCPUs (AMD EPYC).", "Together these used 27 vCPU-minutes."]}}